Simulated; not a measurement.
{"formula": "K3Na3SnBr8", "space_group": "R-3m", "property": "band gap", "method": {"name": "HSE06, without phonons or spin–orbit coupling, but for the values that name the coupling", "program": "dft", "known_error": "In our tests on 31 oxides and halides of Zn, Cd, Ga, In, Ge, Sn or Sb, HSE06's gap was nearly always narrower than the measured one, by 0.55 eV on average."}, "notes": ["HSE06's band edges were sought on its k-mesh, at points where the ground state's bands lie at or near their edges, and where its own levels pointed to a narrower gap. So a place that symmetry doesn't fix is usually taken from those bands, and is only rough.", "The change that spin–orbit coupling makes to the gap is from HSE06 made self-consistent with it.", "Coordinates of k are in the reciprocal axes of the conventional cell."], "values": {"band_gap_eV": 3.83, "gap_type": "indirect", "valence_top_at": "near k = (0.23, 0.39, 1)", "conduction_bottom_at": "zone-boundary point k = (0, 0, 1.5)", "least_direct_gap_eV": 4.12, "least_direct_gap_at": "zone-boundary point k = (0.5, 0, 0.5)", "band_gap_with_spin_orbit_eV": 3.77, "least_direct_gap_with_spin_orbit_eV": 4.05}, "structure": {"cell": {"a": 8.624, "c": 22.29}, "sites": [["K", "9d", 0.5, 0, 0.5], ["Na", "9e", 0.5, 0, 0], ["Sn", "3a", 0, 0, 0], ["Br", "6c", 0, 0, 0.2592], ["Br", "18h", 0.167, 0.833, 0.074]], "relaxed_in": "r²SCAN+rVV10", "starting_structure": "a calculated one from the Alexandria database"}, "ground_state": {"method": "r²SCAN+rVV10", "program": "dft", "energy_above_hull_meV_per_atom": 22, "band_gap_eV": 3.33, "band_gap_with_spin_orbit_eV": 3.27, "magnetic_order": "none"}, "run_times": {"this_property": ["HSE06 single point with band energies, 2 runs (15 atoms): 15 s (2×2×2 k-mesh, bands at 1 k-point) and 29 s (16 k-points, bands at 3 k-points) on 16 vCPUs (Intel Xeon).", "HSE06+SOC single point with band energies (15 atoms, 2×2×2 k-mesh, bands at 1 k-point): 60 s on 16 vCPUs (Intel Xeon).", "Together these used 28 vCPU-minutes."]}}